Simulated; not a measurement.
{"formula": "Sr5Si2N6", "space_group": "C2/c", "property": "relaxed structure and formation energy", "method": {"name": "r²SCAN", "program": "dft", "known_error": "On compounds other than oxides and halides in our tests, it missed measured formation enthalpies by 0.06 eV per atom and volumes by 1.6% on average. Its competing phases and elements may have used any of our builds. Put on one zero, their energies agreed within 0.13 meV per atom in nine of ten, but about one magnetic run in fifty ended in another state."}, "notes": ["A learned potential took the relaxation's first steps, and DFT finished it. No distortion of lower symmetry was looked for, except any that an order of spins or orbitals brings, so the crystal may be unstable against one.", "The hull is built from a list of measured and predicted phases of these elements, in the same method. Most of those were relaxed by a learned potential and then loosely by DFT, which in a few left the potential's cell as it was.", "A label such as Sr1 counts that element's sites, in the structure's order.", "The formation energy is relative to fcc Sr (ferromagnetic in r²SCAN, unlike the real metal; the moments lower that metal by about 8 meV per Sr atom), diamond Si and N₂ molecules.", "The relaxed crystal is itself among the listed phases, one from the Materials Project.", "The gap in r²SCAN is typically 20 to 30% too narrow, by our tests."], "caution": "Some of these results are doubtful; see the notes after them.", "values": {"formation_energy_eV_per_atom": -1.197, "energy_above_hull_meV_per_atom": 0, "cohesive_energy_eV_per_atom": 4.82, "band_gap_eV": 1.83, "gap_is_direct": false, "least_direct_gap_eV": 2.0, "density_g_per_cm3": 4.45, "volume_Å3_per_atom": 16.59, "magnetic_order": "none", "dimensions_of_bonding": 3, "is_polar": false, "nearest_neighbours_Å": {"Si–N": 1.73, "Sr–N": 2.48}, "neighbours": {"Sr1": "6 N (2 at 2.53, 2 at 2.74 and 2 at 3.10 Å)", "Sr2": "6 N at 2.61 to 3.16 Å [1 more N at 3.28 Å]", "Sr3": "5 N (1 at 2.48, 1 at 2.56 and 3 at 2.61 Å)", "Si": "4 N at 1.73 to 1.84 Å and 1 Si at 2.46 Å [SiN₄ tetrahedron, angles 95 to 115°]", "N1 and N2": "1 Si at 1.73 to 1.76 Å and 5 Sr at 2.48 to 2.83 Å", "N3": "2 Si at 1.79 and 1.84 Å (85° apart) and 4 Sr at 2.61 to 3.16 Å"}, "shortest_distances_of_other_pairs_Å": {"Sr–Si": 3.05, "Sr–Sr": 3.29}, "lowest_mixture_of_other_formulas": [{"formula": "Sr7SiN6", "space_group": "Pbcn", "share_of_atoms": 0.538, "formation_energy_eV_per_atom": -0.924, "structure_is_from": "the Materials Project"}, {"formula": "SrSiN2", "space_group": "P2_1/c", "share_of_atoms": 0.462, "formation_energy_eV_per_atom": -1.391, "structure_is_from": "the Materials Project"}], "energy_above_that_mixture_meV_per_atom": -57}, "structure": {"cell": {"a": 10.138, "b": 6.47, "c": 13.371, "beta": 100.31}, "sites": [["Sr", "4e", 0, 0.1136, 0.25], ["Sr", "8f", 0.0596, 0.2359, 0.9955], ["Sr", "8f", 0.155, 0.4233, 0.7145], ["Si", "8f", 0.2247, 0.3649, 0.4258], ["N", "8f", 0.0653, 0.4485, 0.3745], ["N", "8f", 0.1525, 0.055, 0.6437], ["N", "8f", 0.2226, 0.083, 0.4416]], "relaxed_in": "r²SCAN", "before_relaxation": {"source": "a calculated one from the Materials Project", "space_group": "C2/c", "cell": {"a": 10.147, "b": 6.486, "c": 13.389, "beta": 100.28}, "sites": [["Sr", "4e", 0, 0.1137, 0.25], ["Sr", "8f", 0.0591, 0.2355, 0.9952], ["Sr", "8f", 0.1552, 0.4236, 0.7144], ["Si", "8f", 0.2247, 0.3646, 0.4258], ["N", "8f", 0.0654, 0.4485, 0.3746], ["N", "8f", 0.1526, 0.0557, 0.6437], ["N", "8f", 0.222, 0.0836, 0.4417]]}}, "notes_on_the_results": {"notes": ["Through its 6 N, Sr1 shares edges with 8 Sr and 2 Si, and corners with 6 Sr (Sr–N–Sr 99 to 165°) and 4 Si. Through its 6 N, Sr2 shares edges with 7 Sr and 2 Si, and corners with 8 Sr (Sr–N–Sr 108 to 174°) and 4 Si. Through its 5 N, Sr3 shares edges with 5 Sr and 2 Si, and corners with 9 Sr (Sr–N–Sr 94 to 174°) and 2 Si. Through its 4 N, Si shares edges with 5 Sr and 1 Si, and corners with 8 Sr.", "Learned potentials relaxed some other structures of this formula and put them higher, and DFT didn't calculate them, so one may still be lower. The nearest is in space group C2/m, and is estimated to lie about 20 meV per atom higher.", "No moments survive from a start with parallel spins.", "The band gap is indirect, from the zone-boundary point k = (1, 0, 0) to Γ. The least direct gap lies at Γ. Here k is in the reciprocal axes of the conventional cell."]}, "run_times": {"relaxation_and_ground_state": ["The learned potential PET-MAD, first guess at the structure, which DFT may not use (26 atoms): 9 s on 4 vCPUs (AMD EPYC).", "r²SCAN single point, 2 runs (26 atoms): 9 s (24 k-points, spin-polarised) and 13 s (100 k-points) on 16 vCPUs (AMD EPYC).", "r²SCAN relaxation (26 atoms, 24 k-points, 5 steps): 9 s on 16 vCPUs (AMD EPYC).", "r²SCAN single point with band energies (26 atoms, 24 k-points, bands at 42 k-points): 13 s on 16 vCPUs (AMD EPYC).", "r²SCAN single point with band energies (26 atoms, 24 k-points, bands at 10 k-points): 13 s on 4 vCPUs (AMD EPYC).", "Together these used 13 vCPU-minutes."]}}